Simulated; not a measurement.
{"subject": "Diffusion of Bi along the Σ5 (210)[001] symmetric tilt boundary of Ir (fcc)", "series": ["Solutes and the host's own atoms diffusing along the Σ5 (210)[001] symmetric tilt boundary of Ir (fcc), in which the moving element changes", "Diffusion of Bi along grain boundaries of Ir (fcc), in which the boundary changes", "Diffusion of Bi along the Σ5 (210)[001] symmetric tilt boundary of metals, in which the host changes"], "method": "Plane-wave PAW r²SCAN, at a cutoff of 570 eV, with no spin–orbit coupling, zero-point energy, tunnelling or entropy. The periodic cell has 150 sites and one defect, 8.6 Å from its images. Its size is fixed, as are the atoms at its second boundary, 13.3 Å away. The perfect crystal's cell has 108 sites, and meshes that are about as dense. A learned potential proposed the defect's forms and the hops between them, some of several atoms at once, within about 4.5 Å of the boundary. An optimiser of ours then relaxed on r²SCAN's forces the forms that might be lowest, and the forms and saddles of the lowest routes, aiming at 0.03 eV/Å, on 5 k-points and with a Gaussian smearing of 0.25 eV. Those runs had no spin. It passed by those of the host's hops that the potential, corrected by the case's DFT results, put about 0.3 eV or more under their route's top. For some lesser hop it found only a path that stays under the route's top, and no saddle. Hops in which atoms pass from site to site in a ring round the cell were left out. Each relaxed hop was traced from end to end, in steps that move no atom by more than about 1 Å, so a short one may have no points but its ends and its top. No frequencies were calculated. Each energy is a single point on 25 k-points, with a search for lower electronic states, extrapolated from a smearing of 0.15 eV. There the program solves a few k-points and interpolates to the rest, and the search's trials take a coarser mesh. The other methods are such single points on r²SCAN's deciding structures, on 25 k-points, scaled to their own volume of Ir: PBEsol (330 eV, lengths × 0.9959) and RPBE (330 eV, lengths × 1.011). Lengths, charges and moments are r²SCAN's. A route is a chain of hops that carries Bi on without end, at least partly along the named direction, and its migration barrier is its highest point over that defect's lowest form. A guest and its vacancy or extra atom travel together, within about half the cell's width, so routes on which they part are left out. Each activation energy counts from the lowest state in its own cell, so where the boundary binds the mover it can have a higher one than the crystal and still carry more. An activation energy adds the cost of forming that defect from the lowest state of Bi in the same cell, with the host's atoms taken from or given to the perfect crystal.", "known_errors": "In random cases without a gap, a second search, twice as hard and on another potential, changed the easiest direction's value by 0.03 eV on average (2% of the mean value), and by over 0.1 eV in 4 of 32, and the other direction's by 0.02 eV on average (1% of the mean value), and by over 0.1 eV in 3 of 32. In tests, mostly of metals' grain boundaries, a new search in a cell of about twice the area changed the easiest direction's value by 0.15 eV on average (8% of the mean value), and by over 0.1 eV in 7 of 12, and the other direction's by 0.13 eV on average (6% of the mean value), and by over 0.1 eV in 3 of 11. One ordered boundary or interface at 0 K isn't a real one, which is more disordered and has many routes.", "lab_check": "This sort missed its lab check, of activation energies in metals. Differences between guests in one metal were off by 0.41 eV, or 148% of their measured size. Differences between metals' self-diffusion were off by 0.50 eV, or 54% of their measured size. Most guests' measurements are of the triple product, which includes segregation, and were compared with the route's top over the guest in the perfect crystal. The median of three of our higher-energy boundaries stood for a polycrystal. Each was taken in its easiest direction, though a real polycrystal needs the harder ones too.", "clean_boundary": {"method": "r²SCAN", "crystal": "fcc", "sigma": 5, "disorientation_deg": 36.87, "energy_J_m2": 1.634, "excess_volume_A": 0.4, "work_of_separation_J_m2": 5.07, "roomiest_hole_radius_A": 2.25, "roomiest_hole_radius_in_the_bulk_A": 1.92, "repeat_in_coincidence_cells": 1, "found_by": "A search of 5,099 trials on interatomic potentials, ranked by the learned PET-MAD, varied the grains' slide, the boundary's number of atoms and its repeat, at the crystal's composition. r²SCAN relaxed the lowest candidates, and this is the lowest of those that ended soundly, or the simplest that ties with it."}, "doubts": ["Some of these results are doubtful; see the notes after them."], "in_the_perfect_crystal": [{"defect": "Bi on a site", "searched": {"PET-MAD": {"starts": 5, "forms": 1}, "r²SCAN": {"forms": 1}}, "forms": [{"form": "A", "Bi": {"neighbours_A": {"Ir": [2.79, 2.79, 2.79, 2.79, 2.79, 2.79, 2.79, 2.79, 2.79, 2.79, 2.79, 2.79]}, "next_atom_beyond_those_A": 3.84, "Voronoi_volume_A3": 15.4, "from_the_nearest_Ir_site_A": 0.0, "Bader_charge_e": 0.94}, "over_the_lowest_form_eV": {"r²SCAN": 0.0}}], "lowest_form_over_the_lowest_state_of_Bi_here_eV": {"r²SCAN": 0.0, "PBEsol": 0.0, "RPBE": 0.0}}, {"defect": "Bi in place of Ir, with one Ir vacancy", "searched": {"PET-MAD": {"starts": 20, "forms": 4, "paths": 8}, "r²SCAN": {"forms": 2, "paths": 2}}, "forms": [{"form": "A", "Bi": {"neighbours_A": {"Ir": [2.69, 2.69, 2.69, 2.69, 2.8, 2.8, 2.91, 2.91, 2.91, 2.91, 3.01]}, "next_atom_beyond_those_A": 3.63, "Voronoi_volume_A3": 17.2, "from_the_nearest_Ir_site_A": 0.28, "Bader_charge_e": 0.91}, "emptiest_Ir_site_before_it_was_emptied": {"neighbours_A": {"Ir": [2.72, 2.72, 2.72, 2.72, 2.72, 2.72, 2.72, 2.72, 2.72, 2.72, 2.72, 2.72]}, "next_atom_beyond_those_A": 3.84, "Voronoi_volume_A3": 14.2}, "nearest_atom_to_that_site_now_A": 2.44, "Bi_to_that_A": 2.44, "over_the_lowest_form_eV": {"r²SCAN": 0.0}}, {"form": "B", "Bi": {"neighbours_A": {"Ir": [2.78, 2.78, 2.78, 2.79, 2.79, 2.8, 2.8, 2.8, 2.8, 2.8, 2.81, 2.82]}, "next_atom_beyond_those_A": 3.83, "Voronoi_volume_A3": 15.5, "from_the_nearest_Ir_site_A": 0.02, "Bader_charge_e": 0.92}, "emptiest_Ir_site_before_it_was_emptied": {"neighbours_A": {"Ir": [2.72, 2.72, 2.72, 2.72, 2.72, 2.72, 2.72, 2.72, 2.72, 2.72, 2.72, 2.72]}, "next_atom_beyond_those_A": 3.84, "Voronoi_volume_A3": 14.2}, "nearest_atom_to_that_site_now_A": 2.62, "Bi_to_that_A": 4.69, "over_the_lowest_form_eV": {"r²SCAN": 0.84}}], "lowest_form_over_the_lowest_state_of_Bi_here_eV": {"r²SCAN": 0.76, "PBEsol": 0.99, "RPBE": 0.71}, "main_hops": [{"hop": 1, "between_forms": ["A", "A"], "atoms_that_move_A": [["Bi", 2.16]], "Bi_at_the_top": {"neighbours_A": {"Ir": [2.54, 2.54, 2.54, 2.54]}, "next_atom_beyond_those_A": 3.05, "Voronoi_volume_A3": 18.8, "Bader_charge_e": 0.98}, "top_over_its_two_ends_eV": {"r²SCAN": [0.61, 0.61]}, "top_over_the_lowest_form_eV": {"r²SCAN": 0.61}}, {"hop": 2, "between_forms": ["A", "B"], "atoms_that_move_A": [["Ir", 2.58]], "Ir_at_the_top": {"neighbours_A": {"Ir": [2.48, 2.48, 2.5, 2.51]}, "next_atom_beyond_those_A": 2.83, "Voronoi_volume_A3": 17.8, "Bader_charge_e": 0.05}, "top_over_its_two_ends_eV": {"r²SCAN": [2.73, 1.89]}, "top_over_the_lowest_form_eV": {"r²SCAN": 2.73}}], "lowest_route_in_any_direction": {"hops_in_a_repeat": 7, "repeat_A": 2.72, "highest_hop": 2, "migration_barrier_eV": {"r²SCAN": 2.73, "PBEsol": 2.85, "RPBE": 2.54}}}, {"defect": "Bi as an interstitial, or on a site beside an interstitial Ir atom", "not_calculated": "The learned potential put this defect's forms, and any routes that it found, over 1 eV above another's."}], "at_the_boundary": [{"defect": "Bi on a site", "searched": {"PET-MAD": {"starts": 26, "forms": 10}, "r²SCAN": {"forms": 1}}, "forms": [{"form": "A", "Bi": {"height_A": 0.03, "neighbours_A": {"Ir": [2.86, 2.87, 2.89, 2.9, 2.9, 2.9, 2.94, 2.94, 2.95, 2.95, 3.01, 3.01]}, "next_atom_beyond_those_A": 3.83, "Voronoi_volume_A3": 18.4, "from_the_nearest_Ir_site_A": 0.04, "Bader_charge_e": 0.87}, "over_the_lowest_form_eV": {"r²SCAN": 0.0}}]}, {"defect": "Bi in place of Ir, with one Ir vacancy", "searched": {"PET-MAD": {"starts": 224, "forms": 215, "paths": 1182}, "r²SCAN": {"forms": 18, "paths": 17, "further_tops_looked_at": 13}}, "forms": [{"form": "A", "Bi": {"height_A": 0.04, "neighbours_A": {"Ir": [2.75, 2.77, 2.77]}, "next_atom_beyond_those_A": 3.22, "Voronoi_volume_A3": 21.6, "from_the_nearest_Ir_site_A": 1.19, "Bader_charge_e": 0.93}, "emptiest_Ir_site_before_it_was_emptied": {"height_A": 1.17, "neighbours_A": {"Ir": [2.41, 2.62, 2.62, 2.62, 2.64, 2.69, 2.69, 2.83, 2.85, 2.85]}, "next_atom_beyond_those_A": 3.68, "Voronoi_volume_A3": 14.9}, "nearest_atom_to_that_site_now_A": 1.21, "Bi_to_that_A": 1.21, "over_the_lowest_form_eV": {"r²SCAN": 0.0}}, {"form": "B", "Bi": {"height_A": 1.18, "neighbours_A": {"Ir": [2.63, 2.73, 2.78, 2.89, 2.93, 3.02, 3.1, 3.11, 3.16, 3.23]}, "next_atom_beyond_those_A": 3.5, "Voronoi_volume_A3": 19.7, "from_the_nearest_Ir_site_A": 1.0, "Bader_charge_e": 0.89}, "emptiest_Ir_site_before_it_was_emptied": {"height_A": 1.23, "neighbours_A": {"Ir": [2.41, 2.62, 2.62, 2.63, 2.64, 2.69, 2.69, 2.81, 2.87, 2.87]}, "next_atom_beyond_those_A": 3.68, "Voronoi_volume_A3": 15.0}, "nearest_atom_to_that_site_now_A": 1.92, "Bi_to_that_A": 1.92, "over_the_lowest_form_eV": {"r²SCAN": 1.08}}, {"form": "C", "Bi": {"height_A": 0.85, "neighbours_A": {"Ir": [2.63, 2.68, 2.75, 2.78, 2.98, 3.02, 3.17, 3.22]}, "next_atom_beyond_those_A": 3.36, "Voronoi_volume_A3": 21.1, "from_the_nearest_Ir_site_A": 1.12, "Bader_charge_e": 0.9}, "emptiest_Ir_site_before_it_was_emptied": {"height_A": 0.02, "neighbours_A": {"Ir": [2.8, 2.8, 2.8, 2.8, 2.81, 2.83, 2.85, 2.85, 2.87, 2.87, 2.92, 2.94]}, "next_atom_beyond_those_A": 3.84, "Voronoi_volume_A3": 16.9}, "nearest_atom_to_that_site_now_A": 1.9, "Bi_to_that_A": 1.9, "over_the_lowest_form_eV": {"r²SCAN": 1.44}}, {"form": "D", "Bi": {"height_A": 0.17, "neighbours_A": {"Ir": [2.81, 2.82, 2.86, 2.88, 2.9, 2.92, 2.98, 3.03, 3.03, 3.08, 3.13]}, "next_atom_beyond_those_A": 3.76, "Voronoi_volume_A3": 20.5, "from_the_nearest_Ir_site_A": 0.23, "Bader_charge_e": 0.85}, "emptiest_Ir_site_before_it_was_emptied": {"height_A": 1.9, "neighbours_A": {"Ir": [2.63, 2.69, 2.69, 2.73, 2.74, 2.74, 2.75, 2.77, 2.77, 2.8, 2.8]}, "next_atom_beyond_those_A": 3.74, "Voronoi_volume_A3": 15.5}, "nearest_atom_to_that_site_now_A": 2.57, "Bi_to_that_A": 2.57, "over_the_lowest_form_eV": {"r²SCAN": 1.58}}, {"form": "E", "Bi": {"height_A": 1.01, "neighbours_A": {"Ir": [2.74, 2.76, 2.77, 2.83, 2.97, 3.14, 3.16, 3.16, 3.37, 3.37]}, "next_atom_beyond_those_A": 3.49, "Voronoi_volume_A3": 21.2, "from_the_nearest_Ir_site_A": 1.02, "Bader_charge_e": 0.88}, "emptiest_Ir_site_before_it_was_emptied": {"height_A": 1.23, "neighbours_A": {"Ir": [2.41, 2.62, 2.62, 2.63, 2.64, 2.69, 2.69, 2.81, 2.87, 2.87]}, "next_atom_beyond_those_A": 3.68, "Voronoi_volume_A3": 15.0}, "nearest_atom_to_that_site_now_A": 1.91, "Bi_to_that_A": 2.23, "host_atoms_well_off_their_sites": 1, "over_the_lowest_form_eV": {"r²SCAN": 2.3}}, {"form": "F", "Bi": {"height_A": 1.19, "neighbours_A": {"Ir": [2.49, 2.7, 2.71, 2.73, 2.73, 2.74, 2.84, 2.85, 3.05, 3.08]}, "next_atom_beyond_those_A": 3.68, "Voronoi_volume_A3": 16.8, "from_the_nearest_Ir_site_A": 0.17, "Bader_charge_e": 0.86}, "emptiest_Ir_site_before_it_was_emptied": {"height_A": 1.17, "neighbours_A": {"Ir": [2.41, 2.62, 2.62, 2.62, 2.64, 2.69, 2.69, 2.83, 2.85, 2.85]}, "next_atom_beyond_those_A": 3.68, "Voronoi_volume_A3": 14.9}, "nearest_atom_to_that_site_now_A": 2.21, "Bi_to_that_A": 4.53, "over_the_lowest_form_eV": {"r²SCAN": 2.46}}, {"form": "G", "Bi": {"height_A": 1.21, "neighbours_A": {"Ir": [2.48, 2.68, 2.7, 2.72, 2.74, 2.76, 2.82, 2.85, 3.04, 3.07]}, "next_atom_beyond_those_A": 3.7, "Voronoi_volume_A3": 16.8, "from_the_nearest_Ir_site_A": 0.14, "Bader_charge_e": 0.84}, "emptiest_Ir_site_before_it_was_emptied": {"height_A": 1.23, "neighbours_A": {"Ir": [2.41, 2.62, 2.62, 2.63, 2.64, 2.69, 2.69, 2.81, 2.87, 2.87]}, "next_atom_beyond_those_A": 3.68, "Voronoi_volume_A3": 15.0}, "nearest_atom_to_that_site_now_A": 2.24, "Bi_to_that_A": 3.82, "over_the_lowest_form_eV": {"r²SCAN": 2.53}}, {"form": "H", "Bi": {"height_A": 1.15, "neighbours_A": {"Ir": [2.49, 2.72, 2.73, 2.73, 2.77, 2.77, 2.86, 2.88, 3.1, 3.11]}, "next_atom_beyond_those_A": 3.67, "Voronoi_volume_A3": 17.3, "from_the_nearest_Ir_site_A": 0.23, "Bader_charge_e": 0.84}, "emptiest_Ir_site_before_it_was_emptied": {"height_A": 1.84, "neighbours_A": {"Ir": [2.62, 2.69, 2.69, 2.74, 2.74, 2.74, 2.75, 2.77, 2.77, 2.8, 2.8]}, "next_atom_beyond_those_A": 3.74, "Voronoi_volume_A3": 15.5}, "nearest_atom_to_that_site_now_A": 2.48, "Bi_to_that_A": 3.86, "over_the_lowest_form_eV": {"r²SCAN": 2.7}}], "lowest_form_over_the_lowest_state_of_Bi_here_eV": {"r²SCAN": 0.0, "PBEsol": 0.0, "RPBE": 0.0}, "main_hops": [{"hop": 1, "between_forms": ["D", "C"], "atoms_that_move_A": [["Bi", 1.68]], "Bi_at_the_top": {"height_A": 0.47, "neighbours_A": {"Ir": [2.63, 2.67, 2.73, 2.83, 2.92, 2.97, 3.13, 3.22]}, "next_atom_beyond_those_A": 3.49, "Voronoi_volume_A3": 21.5, "Bader_charge_e": 0.89}, "top_over_its_two_ends_eV": {"r²SCAN": [0.17, 0.31]}, "top_over_the_lowest_form_eV": {"r²SCAN": 1.75}}, {"hop": 2, "between_forms": ["D", "one that isn't listed"], "atoms_that_move_A": [["Ir", 2.14]], "Ir_at_the_top": {"height_A": 1.08, "neighbours_A": {"Ir": [2.47, 2.47, 2.71, 2.72, 2.73], "Bi": [2.66]}, "next_atom_beyond_those_A": 3.15, "Voronoi_volume_A3": 18.7, "Bader_charge_e": -0.11}, "top_over_the_lowest_form_eV": {"r²SCAN": 3.03}}, {"hop": 3, "between_forms": ["E", "C"], "atoms_that_move_A": [["Ir", 1.9]], "Ir_at_the_top": {"height_A": 0.81, "neighbours_A": {"Ir": [2.37, 2.4, 2.59, 2.78, 2.91, 2.99, 3.07], "Bi": [2.7]}, "next_atom_beyond_those_A": 3.4, "Voronoi_volume_A3": 17.6, "Bader_charge_e": -0.12}, "top_over_its_two_ends_eV": {"r²SCAN": [0.79, 1.65]}, "top_over_the_lowest_form_eV": {"r²SCAN": 3.09}}, {"hop": 4, "between_forms": ["G", "B"], "atoms_that_move_A": [["Ir", 2.82], ["Bi", 1.82]], "Bi_at_the_top": {"height_A": 1.23, "neighbours_A": {"Ir": [2.51, 2.62, 2.69, 2.71, 2.76, 2.76, 2.98, 3.11, 3.16]}, "next_atom_beyond_those_A": 3.36, "Voronoi_volume_A3": 17.4, "Bader_charge_e": 0.85}, "top_over_its_two_ends_eV": {"r²SCAN": [0.67, 2.12]}, "top_over_the_lowest_form_eV": {"r²SCAN": 3.2}}, {"hop": 5, "between_forms": ["F", "H"], "atoms_that_move_A": [["Ir", 2.73]], "Ir_at_the_top": {"height_A": 1.15, "neighbours_A": {"Ir": [2.46, 2.55, 2.58, 2.6, 2.78, 2.85, 3.13]}, "next_atom_beyond_those_A": 3.25, "Voronoi_volume_A3": 18.8, "Bader_charge_e": 0.03}, "top_over_its_two_ends_eV": {"r²SCAN": [1.14, 0.9]}, "top_over_the_lowest_form_eV": {"r²SCAN": 3.6}}], "lowest_route_along_[001]": {"hops_in_a_repeat": 10, "repeat_A": {"[001]": 3.85, "[1-20]": 0.0}, "highest_hop": 3, "migration_barrier_eV": {"r²SCAN": 3.09, "PBEsol": 3.35, "RPBE": 2.89}}, "lowest_route_along_[1-20]": {"hops_in_a_repeat": 11, "repeat_A": {"[001]": 1.92, "[1-20]": 4.3}, "highest_hop": 5, "migration_barrier_eV": {"r²SCAN": 3.6, "PBEsol": 3.82, "RPBE": 3.48}}}, {"defect": "Bi as an interstitial, or on a site beside an interstitial Ir atom", "searched": {"PET-MAD": {"starts": 156, "forms": 51, "paths": 912}, "r²SCAN": {"forms": 12, "paths": 5, "further_tops_looked_at": 4}}, "forms": [{"form": "A", "Bi": {"height_A": 0.03, "neighbours_A": {"Ir": [2.87, 2.87, 2.89, 2.9, 2.91, 2.91, 2.92, 2.93, 2.93, 2.96, 3.06, 3.07]}, "next_atom_beyond_those_A": 3.71, "Voronoi_volume_A3": 18.5, "from_the_nearest_Ir_site_A": 0.04, "Bader_charge_e": 0.9}, "Ir_atom_farthest_off_a_site": {"height_A": 0.04, "neighbours_A": {"Ir": [2.4, 2.41, 2.51, 2.52, 2.52, 2.53, 2.63, 2.71, 2.72]}, "next_atom_beyond_those_A": 3.25, "Voronoi_volume_A3": 13.1, "from_the_nearest_Ir_site_A": 2.11}, "Bi_to_that_A": 4.67, "host_atoms_well_off_their_sites": 1, "over_the_lowest_form_eV": {"r²SCAN": 0.0}}, {"form": "B", "Bi": {"height_A": 1.13, "neighbours_A": {"Ir": [2.55, 2.59, 2.61, 2.61, 2.75, 2.83, 2.85, 2.99, 3.05]}, "next_atom_beyond_those_A": 3.27, "Voronoi_volume_A3": 16.6, "from_the_nearest_Ir_site_A": 0.46, "Bader_charge_e": 0.88}, "Ir_atom_farthest_off_a_site": {"height_A": 0.16, "neighbours_A": {"Ir": [2.39, 2.45, 2.53, 2.59, 2.62, 2.64, 2.8, 2.88, 3.0], "Bi": [2.61]}, "next_atom_beyond_those_A": 3.45, "Voronoi_volume_A3": 13.8, "from_the_nearest_Ir_site_A": 2.04}, "Bi_to_that_A": 2.61, "host_atoms_well_off_their_sites": 1, "over_the_lowest_form_eV": {"r²SCAN": 0.95}}, {"form": "C", "Bi": {"height_A": 1.07, "neighbours_A": {"Ir": [2.55, 2.59, 2.61, 2.61, 2.74, 2.83, 2.85, 3.01, 3.03]}, "next_atom_beyond_those_A": 3.27, "Voronoi_volume_A3": 16.6, "from_the_nearest_Ir_site_A": 0.45, "Bader_charge_e": 0.88}, "Ir_atom_farthest_off_a_site": {"height_A": 0.1, "neighbours_A": {"Ir": [2.38, 2.45, 2.53, 2.59, 2.61, 2.64, 2.79, 2.87, 3.02], "Bi": [2.61]}, "next_atom_beyond_those_A": 3.44, "Voronoi_volume_A3": 13.7, "from_the_nearest_Ir_site_A": 2.03}, "Bi_to_that_A": 2.61, "host_atoms_well_off_their_sites": 1, "over_the_lowest_form_eV": {"r²SCAN": 1.02}}, {"form": "D", "Bi": {"height_A": 0.16, "neighbours_A": {"Ir": [2.68, 2.74, 2.82, 2.88, 2.91, 2.92, 3.11, 3.22, 3.23, 3.25, 3.25]}, "next_atom_beyond_those_A": 3.49, "Voronoi_volume_A3": 20.1, "from_the_nearest_Ir_site_A": 0.45, "Bader_charge_e": 0.86}, "Ir_atom_farthest_off_a_site": {"height_A": 0.11, "neighbours_A": {"Ir": [2.39, 2.45, 2.51, 2.56, 2.56, 2.61, 2.67, 2.78], "Bi": [2.92]}, "next_atom_beyond_those_A": 3.16, "Voronoi_volume_A3": 13.9, "from_the_nearest_Ir_site_A": 2.04}, "Bi_to_that_A": 2.92, "host_atoms_well_off_their_sites": 2, "over_the_lowest_form_eV": {"r²SCAN": 1.8}}], "main_hops": [{"hop": 1, "between_forms": ["C", "D"], "atoms_that_move_A": [["Ir", 2.34], ["Bi", 2.15]], "Bi_at_the_top": {"height_A": 0.33, "neighbours_A": {"Ir": [2.55, 2.63, 2.63, 2.71, 2.96, 2.99]}, "next_atom_beyond_those_A": 3.34, "Voronoi_volume_A3": 19.9, "Bader_charge_e": 0.89}, "top_over_its_two_ends_eV": {"r²SCAN": [1.37, 0.59]}, "top_over_the_lowest_form_eV": {"r²SCAN": 2.39}}], "lowest_route_along_[001]": {"hops_in_a_repeat": 10, "repeat_A": {"[001]": 1.92, "[1-20]": 4.3}, "highest_hop": 1, "migration_barrier_eV": {"r²SCAN": 2.39, "PBEsol": 2.47, "RPBE": 2.23}}, "lowest_route_along_[1-20]": {"hops_in_a_repeat": 10, "repeat_A": {"[001]": 1.92, "[1-20]": 4.3}, "highest_hop": 1, "migration_barrier_eV": {"r²SCAN": 2.39, "PBEsol": 2.61, "RPBE": 2.23}}}], "result": {"in the perfect crystal": {"carried_in_r²SCAN_by": "Bi in place of Ir, with one Ir vacancy", "activation_energy_eV": {"r²SCAN": 3.49, "PBEsol": 3.83, "RPBE": 3.26}}, "along [001]": {"carried_in_r²SCAN_by": "Bi in place of Ir, with one Ir vacancy", "activation_energy_eV": {"r²SCAN": 3.09, "PBEsol": 3.35, "RPBE": 2.89}}, "along [1-20]": {"carried_in_r²SCAN_by": "Bi in place of Ir, with one Ir vacancy", "activation_energy_eV": {"r²SCAN": 3.6, "PBEsol": 3.82, "RPBE": 3.48}}, "segregation_energy_eV_negative_if_bound": {"r²SCAN": -2.4, "PBEsol": -2.46, "RPBE": -2.42}, "easiest_top_over_the_lowest_state_in_the_perfect_crystal_eV": {"r²SCAN": 0.69, "PBEsol": 0.88, "RPBE": 0.47}, "easiest_direction_less_the_perfect_crystal_eV": {"r²SCAN": -0.4, "PBEsol": -0.49, "RPBE": -0.36}, "agreement": "The methods agree on the sign. In r²SCAN, PBEsol and RPBE the activation energy is lower along the boundary. They span 0.13 eV, or 27% of the largest.", "with_the_segregation_energy_counted": {"about": "That difference plus the segregation energy is the change in the activation energy of the flux of Bi, while it's dilute and in equilibrium with the perfect crystal. A strongly bound one soon fills its sites, and then gains less.", "easiest_direction_less_the_perfect_crystal_eV": {"r²SCAN": -2.8, "PBEsol": -2.95, "RPBE": -2.79}, "agreement": "The methods agree on the sign. In r²SCAN, PBEsol and RPBE that flux has a lower activation energy along the boundary. They span 0.16 eV, or 5% of the largest."}, "log10_rates": {"about": "The common logarithm of (kT/h) exp(−E/kT), per second, with that activation energy as E. The prefactor is assumed, and entropies and correlation are left out, so it may be off by a few powers of ten.", "at_100_C": {"easiest direction": {"r²SCAN": -28.8, "PBEsol": -32.4, "RPBE": -26.1, "spread": 6.3}, "perfect crystal": {"r²SCAN": -34.2, "PBEsol": -38.8, "RPBE": -31.1, "spread": 7.7}}, "at_400_C": {"easiest direction": {"r²SCAN": -10.0, "PBEsol": -11.9, "RPBE": -8.5, "spread": 3.4}, "perfect crystal": {"r²SCAN": -13.0, "PBEsol": -15.5, "RPBE": -11.3, "spread": 4.2}}}}, "structures": {"of": "Bi in place of Ir, with one Ir vacancy, at the boundary, relaxed in r²SCAN", "cell_A": [[9.6125, 4.2988, 0.0], [0.0, 8.5976, 0.0], [0.0, 0.0, 26.6006]], "boundary_at_z_A": 13.3, "symbols": "Ir Ir Ir Ir Ir Ir Ir Ir Ir Ir Ir Ir Ir Ir Ir Ir Ir Ir Ir Ir Ir Ir Ir Ir Ir Ir Ir Ir Ir Ir Ir Ir Ir Ir Ir Ir Ir Ir Ir Ir Ir Ir Ir Ir Ir Ir Ir Ir Ir Ir Ir Ir Ir Ir Ir Ir Ir Ir Ir Ir Ir Ir Ir Ir Ir Ir Ir Ir Ir Ir Ir Ir Ir Ir Ir Ir Ir Ir Ir Ir Ir Ir Ir Ir Ir Ir Ir Ir Ir Ir Ir Ir Ir Ir Ir Ir Ir Ir Ir Ir Ir Ir Ir Ir Ir Ir Ir Ir Ir Ir Ir Ir Ir Ir Ir Ir Ir Ir Ir Ir Ir Ir Ir Ir Ir Ir Ir Ir Ir Ir Ir Ir Ir Ir Ir Ir Ir Ir Ir Ir Ir Ir Ir Ir Ir Ir Ir Ir Bi", "lowest_form_A": [[3.84, 0.48, 1.17], [3.84, 3.02, 1.84], [3.84, 3.0, 24.7], [3.84, 0.45, 25.37], [1.92, 2.21, 26.58], [5.77, 4.78, 1.17], [5.77, 7.32, 1.84], [5.77, 7.3, 24.7], [5.77, 4.75, 25.37], [3.84, 6.51, 26.58], [7.69, 9.08, 1.17], [7.69, 11.62, 1.84], [7.69, 11.59, 24.7], [7.69, 9.05, 25.37], [5.77, 10.81, 26.58], [9.61, 4.78, 1.17], [9.61, 7.32, 1.84], [9.61, 7.3, 24.7], [9.61, 4.75, 25.37], [7.69, 6.51, 26.58], [11.54, 9.08, 1.17], [11.54, 11.62, 1.84], [11.54, 11.59, 24.7], [11.54, 9.05, 25.37], [9.61, 10.81, 26.58], [1.92, 1.3, 2.75], [1.92, 3.86, 3.64], [3.84, 2.16, 4.46], [1.92, 0.44, 5.33], [1.92, 3.02, 6.25], [3.84, 1.31, 7.02], [3.84, 3.89, 7.94], [1.92, 2.18, 8.83], [3.84, 0.47, 9.6], [3.81, 3.02, 10.55], [1.92, 1.28, 11.36], [3.98, 2.02, 13.27], [1.92, 1.27, 15.18], [3.81, 3.01, 15.99], [3.84, 0.46, 16.94], [1.92, 2.17, 17.71], [3.84, 3.87, 18.6], [3.84, 1.29, 19.52], [1.92, 3.0, 20.29], [1.92, 0.41, 21.21], [3.84, 2.14, 22.08], [1.92, 3.83, 22.9], [1.92, 1.27, 23.78], [3.84, 5.6, 2.76], [3.84, 8.16, 3.65], [5.77, 6.46, 4.46], [3.85, 4.73, 5.34], [3.84, 7.31, 6.24], [5.78, 5.61, 7.03], [5.77, 8.19, 7.91], [3.84, 6.46, 8.8], [5.77, 4.75, 9.6], [5.77, 7.33, 10.48], [3.88, 5.61, 11.38], [3.87, 8.15, 12.06], [5.78, 6.38, 13.27], [3.87, 8.14, 14.48], [3.88, 5.6, 15.16], [5.77, 7.32, 16.06], [5.77, 4.74, 16.94], [3.84, 6.44, 17.74], [5.77, 8.17, 18.63], [5.78, 5.59, 19.51], [3.85, 7.29, 20.3], [3.85, 4.71, 21.2], [5.77, 6.43, 22.08], [3.84, 8.13, 22.89], [3.84, 5.58, 23.78], [5.77, 9.9, 2.75], [5.77, 12.46, 3.65], [7.69, 10.75, 4.46], [5.76, 9.03, 5.33], [5.76, 11.62, 6.23], [7.68, 9.91, 7.03], [7.69, 12.49, 7.91], [5.76, 10.76, 8.78], [7.69, 9.05, 9.6], [7.68, 11.63, 10.48], [5.78, 9.9, 11.39], [5.76, 12.44, 12.06], [7.68, 10.68, 13.27], [5.76, 12.42, 14.48], [5.78, 9.88, 15.16], [7.68, 11.62, 16.06], [7.69, 9.04, 16.94], [5.76, 10.75, 17.76], [7.69, 12.47, 18.63], [7.68, 9.89, 19.51], [5.76, 11.6, 20.31], [5.76, 9.01, 21.21], [7.69, 10.73, 22.08], [5.77, 12.43, 22.89], [5.77, 9.88, 23.79], [7.69, 5.6, 2.75], [7.69, 8.16, 3.65], [9.61, 6.46, 4.46], [7.69, 4.73, 5.33], [7.7, 7.32, 6.23], [9.62, 5.61, 7.02], [9.62, 8.19, 7.94], [7.7, 6.46, 8.78], [9.62, 4.77, 9.6], [9.65, 7.32, 10.55], [7.67, 5.6, 11.39], [7.7, 8.14, 12.06], [9.48, 6.32, 13.27], [7.7, 8.12, 14.48], [7.68, 5.59, 15.16], [9.65, 7.31, 15.99], [9.62, 4.76, 16.94], [7.7, 6.45, 17.76], [9.62, 8.17, 18.6], [9.62, 5.59, 19.52], [7.7, 7.3, 20.31], [7.69, 4.71, 21.21], [9.61, 6.44, 22.08], [7.69, 8.14, 22.89], [7.69, 5.58, 23.79], [9.61, 9.9, 2.76], [9.61, 12.46, 3.65], [11.54, 10.75, 4.48], [9.61, 9.03, 5.34], [9.61, 11.61, 6.24], [11.54, 9.9, 7.04], [11.53, 12.49, 7.92], [9.61, 10.76, 8.8], [11.54, 9.05, 9.67], [11.53, 11.59, 10.52], [9.57, 9.91, 11.38], [9.59, 12.45, 12.06], [11.53, 10.92, 13.26], [9.59, 12.44, 14.48], [9.58, 9.9, 15.16], [11.54, 11.57, 16.02], [11.54, 9.04, 16.87], [9.61, 10.74, 17.74], [11.54, 12.47, 18.62], [11.54, 9.88, 19.5], [9.61, 11.59, 20.3], [9.61, 9.01, 21.2], [11.54, 10.72, 22.06], [9.61, 12.43, 22.89], [9.61, 9.87, 23.78], [1.92, 3.88, 13.26]], "top_of_the_easiest_route_A": [[3.84, 0.48, 1.17], [3.84, 3.02, 1.84], [3.84, 3.0, 24.7], [3.84, 0.45, 25.37], [1.92, 2.21, 26.58], [5.77, 4.78, 1.17], [5.77, 7.32, 1.84], [5.77, 7.3, 24.7], [5.77, 4.75, 25.37], [3.84, 6.51, 26.58], [7.69, 9.08, 1.17], [7.69, 11.62, 1.84], [7.69, 11.59, 24.7], [7.69, 9.05, 25.37], [5.77, 10.81, 26.58], [9.61, 4.78, 1.17], [9.61, 7.32, 1.84], [9.61, 7.3, 24.7], [9.61, 4.75, 25.37], [7.69, 6.51, 26.58], [11.54, 9.08, 1.17], [11.54, 11.62, 1.84], [11.54, 11.59, 24.7], [11.54, 9.05, 25.37], [9.61, 10.81, 26.58], [1.94, 1.3, 2.74], [1.95, 3.86, 3.65], [3.88, 2.16, 4.44], [1.97, 0.44, 5.32], [1.97, 3.03, 6.22], [3.9, 1.32, 7.0], [3.9, 3.9, 7.88], [1.98, 2.19, 8.82], [3.92, 0.48, 9.58], [3.97, 3.02, 10.37], [2.93, 4.07, 12.49], [1.7, 3.81, 14.51], [1.82, 1.25, 15.21], [3.74, 3.0, 16.04], [3.75, 0.44, 16.93], [1.84, 2.13, 17.78], [3.77, 3.86, 18.65], [3.78, 1.27, 19.54], [1.86, 2.98, 20.33], [1.88, 0.4, 21.22], [3.81, 2.12, 22.1], [1.89, 3.83, 22.9], [1.91, 1.27, 23.79], [3.86, 5.6, 2.74], [3.87, 8.16, 3.63], [5.8, 6.46, 4.45], [3.89, 4.74, 5.32], [3.9, 7.33, 6.2], [5.84, 5.62, 7.0], [5.84, 8.2, 7.86], [3.92, 6.49, 8.74], [5.89, 4.78, 9.54], [5.92, 7.39, 10.39], [4.08, 5.73, 11.2], [4.06, 8.12, 12.06], [5.78, 6.39, 13.31], [3.76, 8.1, 14.46], [3.75, 5.51, 15.07], [5.67, 7.28, 16.06], [5.66, 4.72, 16.95], [3.76, 6.42, 17.75], [5.69, 8.15, 18.64], [5.7, 5.57, 19.54], [3.79, 7.28, 20.31], [3.8, 4.7, 21.21], [5.73, 6.42, 22.09], [3.82, 8.12, 22.9], [3.83, 5.57, 23.79], [5.78, 9.91, 2.74], [5.8, 12.46, 3.64], [7.72, 10.76, 4.44], [5.81, 9.04, 5.3], [5.83, 11.63, 6.21], [7.76, 9.92, 6.99], [7.77, 12.49, 7.89], [5.88, 10.76, 8.74], [7.8, 9.08, 9.57], [7.75, 11.64, 10.49], [5.85, 9.91, 11.3], [5.79, 12.45, 12.06], [7.59, 10.66, 13.32], [5.68, 12.38, 14.46], [5.68, 9.86, 15.2], [7.58, 11.58, 16.07], [7.6, 9.02, 16.97], [5.67, 10.73, 17.76], [7.62, 12.45, 18.64], [7.62, 9.87, 19.54], [5.71, 11.58, 20.32], [5.72, 9.0, 21.22], [7.66, 10.72, 22.09], [5.74, 12.43, 22.9], [5.75, 9.87, 23.79], [7.7, 5.6, 2.74], [7.72, 8.16, 3.64], [9.64, 6.46, 4.44], [7.74, 4.74, 5.31], [7.75, 7.33, 6.22], [9.68, 5.62, 7.01], [9.69, 8.2, 7.93], [7.8, 6.46, 8.76], [9.71, 4.78, 9.61], [9.68, 7.32, 10.52], [7.75, 5.61, 11.38], [7.76, 8.17, 12.06], [9.36, 6.41, 13.4], [7.58, 8.12, 14.49], [7.58, 5.55, 15.21], [9.48, 7.25, 16.08], [9.53, 4.71, 16.98], [7.59, 6.41, 17.8], [9.53, 8.15, 18.64], [9.55, 5.57, 19.54], [7.63, 7.28, 20.33], [7.64, 4.7, 21.22], [9.58, 6.42, 22.1], [7.66, 8.13, 22.9], [7.67, 5.57, 23.8], [9.63, 9.9, 2.75], [9.65, 12.46, 3.64], [11.57, 10.76, 4.46], [9.66, 9.04, 5.32], [9.68, 11.62, 6.22], [11.6, 9.91, 7.04], [11.6, 12.51, 7.92], [9.71, 10.78, 8.8], [11.63, 9.02, 9.72], [11.62, 11.6, 10.5], [9.65, 9.91, 11.4], [9.66, 12.44, 12.06], [11.38, 10.73, 13.36], [9.49, 12.4, 14.49], [9.49, 9.87, 15.17], [11.45, 11.57, 16.04], [11.44, 9.01, 16.96], [9.53, 10.72, 17.77], [11.47, 12.45, 18.64], [11.47, 9.87, 19.53], [9.56, 11.58, 20.32], [9.57, 9.0, 21.23], [11.5, 10.72, 22.1], [9.58, 12.43, 22.9], [9.6, 9.87, 23.8], [2.23, 1.46, 12.41]]}, "notes_on_the_results": {"doubts": ["For Bi in place of Ir, with one Ir vacancy, at the boundary: in this narrow cell it can travel through its periodic image, by a closed row of displaced atoms or by leaving a part of itself behind, which is no lone defect's route. Such forms, and the hops whose proposed paths do so, were set aside. ", "For Bi as an interstitial, or on a site beside an interstitial Ir atom, at the boundary: in this narrow cell it can travel through its periodic image, by a closed row of displaced atoms or by leaving a part of itself behind, which is no lone defect's route. Such forms, and the hops whose proposed paths do so, were set aside. "]}, "run_times": ["search for forms and paths on the learned potential PET-MAD, 23 runs (107 to 151 atoms): 2 to 2,509 s each on 8 vCPUs (AMD EPYC, Intel Xeon).", "search for forms and paths on the learned potential PET-MAD, 4 runs (149 to 151 atoms): 2,844 to 4,564 s each on 16 vCPUs (AMD EPYC, Intel Xeon).", "force constants on the learned potential PET-MAD, from which DFT's optimiser starts, 19 runs (149 to 151 atoms): 43 to 224 s each on 8 vCPUs (AMD EPYC, Intel Xeon).", "r²SCAN relaxations of forms, paths and saddles in the DFT code, 24 runs (149 to 151 atoms): 14 to 170 s each on one H100.", "r²SCAN single point, with a search for lower electronic states, in the DFT code, 25 runs (107 to 151 atoms): 40 to 88 s each on one H100.", "PBEsol stresses of the perfect crystal, for its lattice, in the DFT code (1 atoms): 5 s on 16 vCPUs (AMD EPYC).", "PBEsol single point, with a search for lower electronic states, in the DFT code, 8 runs (149 to 151 atoms): 25 to 32 s each on one H100.", "RPBE stresses of the perfect crystal, for its lattice, in the DFT code (1 atoms): 5 s on 16 vCPUs (AMD EPYC).", "RPBE single point, with a search for lower electronic states, in the DFT code, 8 runs (149 to 151 atoms): 24 to 31 s each on one H100.", "r²SCAN single point, with a search for lower electronic states, in the DFT code, 2 runs (108 to 150 atoms): 49 to 64 s each on one H200.", "PBEsol single point, with a search for lower electronic states, in the DFT code (150 atoms): 23 s on one H200.", "RPBE single point, with a search for lower electronic states, in the DFT code (150 atoms): 28 s on one H200.", "r²SCAN relaxations of forms, paths and saddles in the DFT code, 5 runs (107 to 108 atoms): 361 to 1,102 s each on 8 vCPUs (AMD EPYC 9755).", "PBEsol single point, with a search for lower electronic states, in the DFT code, 4 runs (107 to 108 atoms): 184 to 249 s each on 8 vCPUs (AMD EPYC, AMD EPYC 9755).", "RPBE single point, with a search for lower electronic states, in the DFT code, 4 runs (107 to 108 atoms): 229 to 360 s each on 8 vCPUs (AMD EPYC, AMD EPYC 9755)."]}